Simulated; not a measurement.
{"formula": "MgNi4P3", "space_group": "P4/mmm", "property": "electric field gradients and quadrupole couplings", "method": {"name": "r²SCAN", "program": "our DFT code", "known_error": "In our tests on 74 crystals, 83 quadrupole couplings of various elements lay typically 10% from the measured ones, and within 25% four times in five, though small ones can be far off."}, "notes": ["The gradients are for atoms at rest. Vzz is the tensor's principal value of largest size. A coupling is the size of eQVzz/h, for the isotope's tabulated quadrupole moment Q (Stone, IAEA, INDC(NDS)-0833, 2021). A site's number counts its element's sites in the structure's order.", "The gradient at Ni is less sure than the known error says. In our repeats of gradients over 0.3 × 10²¹ V/m² that passed our other checks, our DFT code's and VASP's sizes differed by over a quarter at 17 of 48 sites of Ni and 12 of 44 of Ir, against 4% of all others."], "caution": "Some of these results are doubtful; see the notes after them.", "values": {"sites": {"Mg": {"Vzz_1e21_V_per_m2": -0.5, "asymmetry": 0.0, "Vzz_axis": "along c", "isotope": "25Mg", "quadrupole_coupling_size_MHz": 2.39, "highest_NQR_line_MHz": 0.718}, "Ni": {"Vzz_1e21_V_per_m2": -3.21, "asymmetry": 0.62, "isotope": "61Ni", "quadrupole_coupling_size_MHz": 12.6, "highest_NQR_line_MHz": 6.67}, "P1": {"Vzz_1e21_V_per_m2": 2.94, "asymmetry": 0.0}, "P2": {"Vzz_1e21_V_per_m2": 3.17, "asymmetry": 0.0}}}, "structure": {"cell": {"a": 3.791, "c": 6.99}, "sites": [["Mg", "1a", 0, 0, 0], ["Ni", "4i", 0, 0.5, 0.3155], ["P", "1b", 0, 0, 0.5], ["P", "2h", 0.5, 0.5, 0.156]], "relaxed_in": "r²SCAN", "starting_structure": "a calculated one from the Alexandria database"}, "ground_state": {"method": "r²SCAN", "program": "our DFT code", "energy_above_hull_meV_per_atom": 7, "magnetic_order": "none"}, "notes_on_the_results": {"notes": ["At Ni, P1 and P2, a coarser mesh of k-points may change the gradient by up to a quarter, or by 0.04 × 10²¹ V/m² where it is small."]}, "run_times": {"this_property": ["Our DFT code, r²SCAN single point with electric field gradients (8 atoms, 3,872 k-points): 14 s on 16 vCPUs (AMD EPYC).", "Our DFT code, r²SCAN single point with electric field gradients (8 atoms, 1,960 k-points): 23 s on 4 vCPUs (AMD EPYC).", "Together these used 5.3 vCPU-minutes."]}}